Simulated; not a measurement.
{"formula": "ZnWO4", "space_group": "P2/c", "property": "the elastic constants, and the bulk, shear and Young's moduli", "method": {"name": "small strains, starting from the crystal as relaxed in r²SCAN+D4", "program": "our DFT code", "run_in": "r²SCAN+D4", "as_run": ["Our DFT code strained the relaxed crystal, in r²SCAN+D4."], "in_general": "The cell is strained slightly along each independent direction, its atoms are relaxed, and the elastic constants are read from the stresses, in the ground state's own method and magnetic order. The moduli are Hill's means for a dense polycrystal at 0 K. They say how a perfect crystal gives at first, and nothing of when it yields or breaks. Our DFT code, VASP or ABINIT gives the forces and stresses, and our own scripts fit the constants to them. Outside our DFT code they also relax the atoms, and they correct VASP's stress for its cutoff."}, "notes": ["Our DFT code strained the relaxed crystal, in r²SCAN+D4."], "values": {"bulk_modulus_in_GPa": 166, "shear_modulus_in_GPa": 58, "Young's_modulus_in_GPa": 156}, "structure": {"cell": {"a": 4.661, "b": 5.705, "c": 4.904, "beta": 90.49}, "sites": [["Zn", "2e", 0, 0.1789, 0.25], ["W", "2f", 0.5, 0.6833, 0.25], ["O", "4g", 0.2436, 0.1231, 0.5968], ["O", "4g", 0.2826, 0.3941, 0.0638]], "relaxed_in": "r²SCAN+D4", "starting_structure": "a measured one from the Crystallography Open Database"}, "notes_on_the_results": {"notes": ["Elastic constants in GPa (atoms relaxed under strains of about 1%, x along a and y in the plane of a and b): C₁₁ = 248, C₁₂ = 117, C₁₃ = 128, C₂₂ = 225, C₂₃ = 122, C₃₃ = 306, C₄₄ = 69.6, C₅₅ = 75.6, C₆₆ = 29.6, C₁₅ = 12.1, C₂₅ = 9.8, C₃₅ = 9.3, C₄₆ = −6.4.", "A polycrystal, by Hill's mean: bulk modulus 166 GPa, shear modulus 58.3 GPa, Young's modulus 156 GPa, Poisson's ratio 0.34.", "A scan of these strained cells with the program dftd4 found no sharp step in D4."]}, "run_times": {"this_calculation": ["Our DFT code, r²SCAN+D4 relaxation in a fixed cell for the elastic constants, 9 runs (12 atoms, 144 k-points): from 12 s (4 steps) to 86 s (7 steps) on 16 vCPUs (Intel Xeon), summing to 6.4 min.", "dftd4, D4 dispersion coefficients under strain (12 atoms): 2 s on 4 vCPUs (AMD EPYC).", "Together these used 1.7 vCPU-hours."]}}